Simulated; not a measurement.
{"formula": "Cs2LiLuCl6", "space_group": "Fm-3m", "property": "refractive index and optical absorption", "method": {"name": "r²SCAN+rVV10 by independent particles, moved to HSE06's gap, without excitons, local fields, phonons or spin–orbit coupling", "program": "dft", "known_error": "In our tests on 54 crystals with direct gaps over 1.2 eV, it missed the refractive index measured below the gap by 3% on average, while Abbe numbers were about a quarter too high, and absorption near the edge was often only half the measured."}, "notes": ["The onsets rest on HSE06's gap, which is too narrow in such halides, and leave out excitons, which lower a real edge and so take back part of that error. In our tests on five, that gap lay from 1.5 eV under the measured edge of absorption to 0.3 above it.", "The remaining notes are on the crystal's structure and ground state.", "The gap of a halide in r²SCAN+rVV10 is typically 25 to 35% too narrow, by our tests."], "caution": "Some of these results are doubtful; see the notes after them.", "values": {"refractive_index_at_long_wavelengths": 1.73, "electronic_permittivity": 3.0, "refractive_index_at_589_nm": 1.75, "abbe_number": 47, "onset_of_direct_absorption_at_1_per_μm_eV": 6.85, "onset_above_band_gap_eV": 0.13, "onset_of_direct_absorption_at_10_per_μm_eV": 7.01, "direct_absorption_at_589_nm_per_μm": 0, "efficiency_of_an_ideal_solar_cell_0.5_μm_thick_by_direct_absorption_percent": 0.0}, "structure": {"cell": {"a": 10.306}, "sites": [["Cs", "8c", 0.25, 0.25, 0.25], ["Li", "4a", 0, 0, 0], ["Lu", "4b", 0.5, 0.5, 0.5], ["Cl", "24e", 0.2502, 0, 0]], "relaxed_in": "r²SCAN+rVV10", "starting_structure": "a calculated one from the Materials Project"}, "ground_state": {"method": "r²SCAN+rVV10", "program": "dft", "energy_above_hull_meV_per_atom": 0, "magnetic_order": "none"}, "notes_on_the_results": {"notes": ["Every transition is moved up by 0.94 eV, which makes the least direct gap 6.72 eV, as in HSE06. That is also its band gap.", "The transition across r²SCAN+rVV10's least direct gap, at Γ, is forbidden or nearly so: its Kane energy 2|p|²/m is under 0.01 eV. The first transition at that point whose mean Kane energy is 1 eV or more lies 0.14 eV higher.", "Up to 14 eV, the mean ε₂, smoothed, has peaks of 4.1 at 7.5 eV, 4.6 at 10.5 eV and 4.0 at 11.3 eV.", "Spin–orbit coupling, which is left out, narrows the band gap by 0.08 eV, and may move the onsets by as much."]}, "run_times": {"this_property": ["HSE06 single point with band energies (10 atoms, 3×3×3 k-mesh, bands at 3 k-points): 20 s on 16 vCPUs (AMD EPYC).", "r²SCAN+rVV10 single point with independent-particle optics, 2 runs (10 atoms, 4×4×4 k-mesh): 15 s (1 k-point for the optics, 36 empty bands) and 1.7 min (59 empty bands) on 4 vCPUs (AMD EPYC).", "Together these used 13 vCPU-minutes."]}}